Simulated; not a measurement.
{"formula": "Y5RuIn4", "space_group": "P4/mmm", "property": "magnetic moments under pressure", "method": {"name": "r²SCAN, from cells of slightly less and more volume with the shape and atoms relaxed, at 0 K", "program": "dft", "known_error": "In our tests of r²SCAN on three strongly magnetic metals, the net moment's fall with pressure was within 12% of the measured one in two of them, but three times too small in YFe₂, and in 29 crystals whose d ln m/d ln V was 1 or more, another meta-GGA found no magnetic order in half, and typically differed by a factor of two in the rest."}, "caution": "The crystal's structure or ground state is in some doubt; see the notes after the results.", "values": {"log_moment_slope_with_log_volume": null, "hydrostatic_bulk_modulus_GPa": null}, "structure": {"cell": {"a": 3.501, "c": 20.464}, "sites": [["Y", "1a", 0, 0, 0], ["Y", "2g", 0, 0, 0.21], ["Y", "2g", 0, 0, 0.4205], ["Ru", "1d", 0.5, 0.5, 0.5], ["In", "2h", 0.5, 0.5, 0.1048], ["In", "2h", 0.5, 0.5, 0.3131]], "relaxed_in": "r²SCAN", "starting_structure": "a calculated one from the Alexandria database"}, "ground_state": {"method": "r²SCAN", "program": "dft", "energy_above_hull_meV_per_atom": 19, "magnetic_order": "antiferromagnetic"}, "notes_on_the_results": {"notes": ["Under pressure the cell shears or folds, by up to 5.8%, so no slope is given.", "The remaining notes are on the crystal's structure and ground state.", "DFT often gives a metal weak moments that the real one lacks, so this one's may not be real."]}, "run_times": {"this_property": ["r²SCAN relaxation in a fixed cell, 3 runs (20 atoms, 196 k-points, spin-polarised): from 82 s (3 steps) to 1.9 min (4 steps) on 16 vCPUs (AMD EPYC), summing to 4.9 min."]}}